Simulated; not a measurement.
{"formula": "Ca3MgBr8", "space_group": "R-3m", "property": "effective masses", "method": {"name": "r²SCAN+rVV10 without spin–orbit coupling or phonons, as the bare bands' conductivity masses, averaged over each edge's carriers at 300 K", "program": "The DFT code and BoltzTraP2 26.3.1", "known_error": "In our tests against HSE06 with spin–orbit coupling, r²SCAN's mean masses were 8% off for the electrons of 12 semiconductors and 13% off for the holes of nine, which were mostly too light."}, "notes": ["A carrier's mass is the harmonic mean over directions.", "The distance to the next band is the least at one k-point, among the states within 0.1 eV of the edge.", "The remaining notes are on the crystal's structure and ground state.", "The gap of a halide in r²SCAN+rVV10 is typically 25 to 35% too narrow, by our tests."], "structure": {"cell": {"a": 8.261, "c": 18.808}, "sites": [["Ca", "9d", 0.5, 0, 0.5], ["Mg", "3b", 0, 0, 0.5], ["Br", "6c", 0, 0, 0.2505], ["Br", "18h", 0.1567, 0.8433, 0.5813]], "relaxed_in": "r²SCAN+rVV10", "starting_structure": "a calculated one from the Alexandria database"}, "values": {"electron_mass_mₑ": 0.51, "electron_masses_by_direction_mₑ": {"in the ab plane": 0.42, "along c": 0.91}, "electron_density_of_states_mass_mₑ": 0.52, "effective_density_of_conduction_states_at_300_K_per_cm3": 9.4e+18, "conduction_bottom_at": "Γ", "distance_to_the_next_conduction_band_eV": 0.47, "hole_mass_mₑ": 1.2, "hole_masses_by_direction_mₑ": {"in the ab plane": 2.9, "along c": 0.58}, "hole_density_of_states_mass_mₑ": 1.7, "effective_density_of_valence_states_at_300_K_per_cm3": 5.6e+19, "valence_top_at": "Γ", "distance_to_the_next_valence_band_eV": 0.25}, "ground_state": {"method": "r²SCAN+rVV10", "program": "dft", "energy_above_hull_meV_per_atom": 13, "magnetic_order": "none"}, "notes_on_the_results": {"notes": ["The remaining notes are on the crystal's structure and ground state.", "The crystal's relaxation began in space group C2/m with 12 atoms in the primitive cell, and ended within 0.03 Å of the higher symmetry of space group R-3m."]}, "run_times": {"this_property": ["r²SCAN+rVV10 single point with band energies, 6 runs (12 atoms, 3×3×3 k-mesh): from 8 s (bands at 45 k-points) to 13 s (bands at 259 k-points) on 16 vCPUs, summing to 61 s.", "BoltzTraP2, band interpolation and Boltzmann transport (12 atoms, 6 bands, 571 irreducible k-points): 19 s on 4 vCPUs (AMD EPYC).", "Together these used 18 vCPU-minutes."]}}